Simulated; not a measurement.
{"series": "Ions by the loss of I from SnI2X, in the gas", "what_changes": "the ligand X", "about": "These values are gathered from the members' own records, and the series may have further members that aren't given here. A pair of members is compared in the methods that have both. The methods disagree on it if two put it in opposite orders, each by more than any stated margin, and it's otherwise too close to tell if one is within that margin. Signs are counted likewise. A percentage is null where the mean size is within the margin. Agreement between methods doesn't show that they're right.", "quantities": [{"quantity": "the threshold at 0 K of dissociative attachment, with the electron on what is lost, in eV", "methods_and_checks": ["A threshold is the least energy that an electron has to bring for the parts at rest, with no barrier or resonance calculated, and a negative one means that the step gives out energy. Single points in PySCF, in a triple-zeta basis with diffuse functions (quadruple zeta for CCSD(T)), on ωB97X-D3(BJ) structures, with a shared spin–orbit shift and, unless the value is vertical, zero-point energy. A member may never have been made. Each ion has the lowest form that any start reached. Other isomers weren't searched for, and may lie lower. Thresholds of attachment aren't checked against measurements."], "members": [{"member": "e⁻ + SnHI2 → SnHI + I⁻ (X = H)", "ωB97M-V": -1.63, "PBE0-D3(BJ)": -1.47, "r²SCAN-D4": -1.45, "B2GP-PLYP-D3(BJ)": -1.53, "CCSD(T)": -1.65}, {"member": "e⁻ + SnMeI2 → SnMeI + I⁻ (X = Me)", "ωB97M-V": -1.58, "PBE0-D3(BJ)": -1.41, "r²SCAN-D4": -1.39, "B2GP-PLYP-D3(BJ)": -1.47, "CCSD(T)": -1.6}, {"member": "e⁻ + SnFI2 → SnFI + I⁻ (X = F)", "ωB97M-V": -2.17, "PBE0-D3(BJ)": -2.01, "r²SCAN-D4": -1.99, "B2GP-PLYP-D3(BJ)": -2.08, "CCSD(T)": -2.19}, {"member": "e⁻ + SnClI2 → SnClI + I⁻ (X = Cl)", "ωB97M-V": -2.08, "PBE0-D3(BJ)": -1.93, "r²SCAN-D4": -1.93, "B2GP-PLYP-D3(BJ)": -2.0, "CCSD(T)": -2.1}, {"member": "e⁻ + SnBrI2 → SnBrI + I⁻ (X = Br)", "ωB97M-V": -2.04, "PBE0-D3(BJ)": -1.89, "r²SCAN-D4": -1.89, "B2GP-PLYP-D3(BJ)": -1.96, "CCSD(T)": -2.07}, {"member": "e⁻ + SnI3 → SnI2 + I⁻ (X = I)", "ωB97M-V": -1.97, "PBE0-D3(BJ)": -1.82, "r²SCAN-D4": -1.83, "B2GP-PLYP-D3(BJ)": -1.88, "CCSD(T)": -1.99}], "agreement": {"margin": 0.05, "all methods": {"on_each_member's_sign": {"agree": 6, "disagree": 0}, "on_each_pair's_order": {"agree": 13, "disagree": 0, "too_close_to_tell": 2}}, "PBE0-D3(BJ) against ωB97M-V": {"on_each_member's_sign": {"agree": 6, "disagree": 0}, "on_each_pair's_order": {"agree": 13, "disagree": 0, "too_close_to_tell": 2}, "mean_difference": 0.157, "mean_absolute_difference_as_percent_of_the_mean_size": 8.2, "mean_absolute_difference_in_changes_between_members_as_percent_of_their_mean_size": 3.2}, "r²SCAN-D4 against ωB97M-V": {"on_each_member's_sign": {"agree": 6, "disagree": 0}, "on_each_pair's_order": {"agree": 13, "disagree": 0, "too_close_to_tell": 2}, "mean_difference": 0.165, "mean_absolute_difference_as_percent_of_the_mean_size": 8.6, "mean_absolute_difference_in_changes_between_members_as_percent_of_their_mean_size": 8.5}, "B2GP-PLYP-D3(BJ) against ωB97M-V": {"on_each_member's_sign": {"agree": 6, "disagree": 0}, "on_each_pair's_order": {"agree": 13, "disagree": 0, "too_close_to_tell": 2}, "mean_difference": 0.0917, "mean_absolute_difference_as_percent_of_the_mean_size": 4.8, "mean_absolute_difference_in_changes_between_members_as_percent_of_their_mean_size": 4.8}, "CCSD(T) against ωB97M-V": {"on_each_member's_sign": {"agree": 6, "disagree": 0}, "on_each_pair's_order": {"agree": 13, "disagree": 0, "too_close_to_tell": 2}, "mean_difference": -0.0217, "mean_absolute_difference_as_percent_of_the_mean_size": 1.1, "mean_absolute_difference_in_changes_between_members_as_percent_of_their_mean_size": 1.1}}}, {"quantity": "the threshold at 0 K of dissociative ionisation, in eV", "methods_and_checks": ["A threshold is the least energy that an electron has to bring for the parts at rest, with no barrier or resonance calculated, and a negative one means that the step gives out energy. Single points in PySCF, in a triple-zeta basis with diffuse functions (quadruple zeta for CCSD(T)), on ωB97X-D3(BJ) structures, with a shared spin–orbit shift and, unless the value is vertical, zero-point energy. A member may never have been made. Each ion has the lowest form that any start reached. Other isomers weren't searched for, and may lie lower. The check that follows covers only the members that are marked as within it. On 16 measured thresholds of dissociative ionisation (of halomethanes, three hydrides and three carbonyls), ωB97M-V is off by a mean of 0.25 eV (2.1%), which passes the limit of 3% that was set beforehand, as do its trends."], "members": [{"member": "e⁻ + SnHI2 → SnHI⁺ + I + 2 e⁻ (X = H)", "ωB97M-V": 9.99, "PBE0-D3(BJ)": 10.1, "r²SCAN-D4": 10.1, "B2GP-PLYP-D3(BJ)": 10.04, "CCSD(T)": 10.0}, {"member": "e⁻ + SnMeI2 → SnMeI⁺ + I + 2 e⁻ (X = Me)", "ωB97M-V": 9.62, "PBE0-D3(BJ)": 9.7, "r²SCAN-D4": 9.7, "B2GP-PLYP-D3(BJ)": 9.66, "CCSD(T)": 9.64}, {"member": "e⁻ + SnFI2 → SnFI⁺ + I + 2 e⁻ (X = F)", "ωB97M-V": 9.86, "PBE0-D3(BJ)": 10.15, "r²SCAN-D4": 10.23, "B2GP-PLYP-D3(BJ)": 9.98, "CCSD(T)": 9.94}, {"member": "e⁻ + SnClI2 → SnClI⁺ + I + 2 e⁻ (X = Cl)", "ωB97M-V": 10.01, "PBE0-D3(BJ)": 10.16, "r²SCAN-D4": 10.2, "B2GP-PLYP-D3(BJ)": 10.08, "CCSD(T)": 10.07}, {"member": "e⁻ + SnBrI2 → SnBrI⁺ + I + 2 e⁻ (X = Br)", "ωB97M-V": 9.92, "PBE0-D3(BJ)": 10.02, "r²SCAN-D4": 10.07, "B2GP-PLYP-D3(BJ)": 9.94, "CCSD(T)": 9.95}, {"member": "e⁻ + SnI3 → SnI2⁺ (rearranged) + I + 2 e⁻ (X = I)", "note": "SnI2⁺ has 1 new I–I contact at a bonding distance (3.15 Å). So this value isn't comparable with an intact ion's.", "ωB97M-V": 9.7, "PBE0-D3(BJ)": 9.78, "r²SCAN-D4": 9.83, "B2GP-PLYP-D3(BJ)": 9.68, "CCSD(T)": 9.7}], "agreement": {"margin": 0.05, "all methods": {"on_each_member's_sign": {"agree": 6, "disagree": 0}, "on_each_pair's_order": {"agree": 9, "disagree": 2, "too_close_to_tell": 4}}, "PBE0-D3(BJ) against ωB97M-V": {"on_each_member's_sign": {"agree": 6, "disagree": 0}, "on_each_pair's_order": {"agree": 11, "disagree": 1, "too_close_to_tell": 3}, "mean_difference": 0.135, "mean_absolute_difference_as_percent_of_the_mean_size": 1.4, "mean_absolute_difference_in_changes_between_members_as_percent_of_their_mean_size": 44.1}, "r²SCAN-D4 against ωB97M-V": {"on_each_member's_sign": {"agree": 6, "disagree": 0}, "on_each_pair's_order": {"agree": 10, "disagree": 2, "too_close_to_tell": 3}, "mean_difference": 0.172, "mean_absolute_difference_as_percent_of_the_mean_size": 1.7, "mean_absolute_difference_in_changes_between_members_as_percent_of_their_mean_size": 59.4}, "B2GP-PLYP-D3(BJ) against ωB97M-V": {"on_each_member's_sign": {"agree": 6, "disagree": 0}, "on_each_pair's_order": {"agree": 12, "disagree": 0, "too_close_to_tell": 3}, "mean_difference": 0.0467, "mean_absolute_difference_as_percent_of_the_mean_size": 0.5, "mean_absolute_difference_in_changes_between_members_as_percent_of_their_mean_size": 29.9}, "CCSD(T) against ωB97M-V": {"on_each_member's_sign": {"agree": 6, "disagree": 0}, "on_each_pair's_order": {"agree": 12, "disagree": 0, "too_close_to_tell": 3}, "mean_difference": 0.0333, "mean_absolute_difference_as_percent_of_the_mean_size": 0.3, "mean_absolute_difference_in_changes_between_members_as_percent_of_their_mean_size": 19.4}}}, {"quantity": "the threshold at 0 K of dissociative attachment, with the electron on what remains, in eV", "methods_and_checks": ["A threshold is the least energy that an electron has to bring for the parts at rest, with no barrier or resonance calculated, and a negative one means that the step gives out energy. Single points in PySCF, in a triple-zeta basis with diffuse functions (quadruple zeta for CCSD(T)), on ωB97X-D3(BJ) structures, with a shared spin–orbit shift and, unless the value is vertical, zero-point energy. A member may never have been made. Each ion has the lowest form that any start reached. Other isomers weren't searched for, and may lie lower. Thresholds of attachment aren't checked against measurements."], "members": [{"member": "e⁻ + SnHI2 → SnHI⁻ + I (X = H)", "ωB97M-V": -0.31, "PBE0-D3(BJ)": -0.12, "r²SCAN-D4": -0.14, "B2GP-PLYP-D3(BJ)": -0.15, "CCSD(T)": -0.31}, {"member": "e⁻ + SnMeI2 → SnMeI⁻ + I (X = Me)", "ωB97M-V": -0.04, "PBE0-D3(BJ)": 0.16, "r²SCAN-D4": 0.14, "B2GP-PLYP-D3(BJ)": 0.11, "CCSD(T)": -0.05}, {"member": "e⁻ + SnFI2 → SnFI⁻ + I (X = F)", "ωB97M-V": -0.81, "PBE0-D3(BJ)": -0.61, "r²SCAN-D4": -0.6, "B2GP-PLYP-D3(BJ)": -0.67, "CCSD(T)": -0.79}, {"member": "e⁻ + SnClI2 → SnClI⁻ + I (X = Cl)", "ωB97M-V": -0.95, "PBE0-D3(BJ)": -0.74, "r²SCAN-D4": -0.74, "B2GP-PLYP-D3(BJ)": -0.8, "CCSD(T)": -0.93}, {"member": "e⁻ + SnBrI2 → SnBrI⁻ + I (X = Br)", "ωB97M-V": -0.96, "PBE0-D3(BJ)": -0.75, "r²SCAN-D4": -0.75, "B2GP-PLYP-D3(BJ)": -0.81, "CCSD(T)": -0.95}, {"member": "e⁻ + SnI3 → SnI2⁻ + I (X = I)", "ωB97M-V": -0.99, "PBE0-D3(BJ)": -0.76, "r²SCAN-D4": -0.77, "B2GP-PLYP-D3(BJ)": -0.81, "CCSD(T)": -0.96}], "agreement": {"margin": 0.05, "all methods": {"on_each_member's_sign": {"agree": 5, "disagree": 0, "too_close_to_tell": 1}, "on_each_pair's_order": {"agree": 12, "disagree": 0, "too_close_to_tell": 3}}, "PBE0-D3(BJ) against ωB97M-V": {"on_each_member's_sign": {"agree": 5, "disagree": 0, "too_close_to_tell": 1}, "on_each_pair's_order": {"agree": 12, "disagree": 0, "too_close_to_tell": 3}, "mean_difference": 0.207, "mean_absolute_difference_as_percent_of_the_mean_size": 30.5, "mean_absolute_difference_in_changes_between_members_as_percent_of_their_mean_size": 3.5}, "r²SCAN-D4 against ωB97M-V": {"on_each_member's_sign": {"agree": 5, "disagree": 0, "too_close_to_tell": 1}, "on_each_pair's_order": {"agree": 12, "disagree": 0, "too_close_to_tell": 3}, "mean_difference": 0.2, "mean_absolute_difference_as_percent_of_the_mean_size": 29.6, "mean_absolute_difference_in_changes_between_members_as_percent_of_their_mean_size": 5.0}, "B2GP-PLYP-D3(BJ) against ωB97M-V": {"on_each_member's_sign": {"agree": 5, "disagree": 0, "too_close_to_tell": 1}, "on_each_pair's_order": {"agree": 12, "disagree": 0, "too_close_to_tell": 3}, "mean_difference": 0.155, "mean_absolute_difference_as_percent_of_the_mean_size": 22.9, "mean_absolute_difference_in_changes_between_members_as_percent_of_their_mean_size": 3.4}, "CCSD(T) against ωB97M-V": {"on_each_member's_sign": {"agree": 5, "disagree": 0, "too_close_to_tell": 1}, "on_each_pair's_order": {"agree": 12, "disagree": 0, "too_close_to_tell": 3}, "mean_difference": 0.0117, "mean_absolute_difference_as_percent_of_the_mean_size": 2.2, "mean_absolute_difference_in_changes_between_members_as_percent_of_their_mean_size": 3.9}}}]}